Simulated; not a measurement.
{"formula": "La3Ru2Ga3", "space_group": "C2/m", "property": "Bader charges", "method": {"name": "r²SCAN, with Bader's analysis of the density", "program": "our DFT code", "known_error": "In our tests on over 100 crystals, our DFT code's and VASP's mean charges of an element differed by 0.01 e in the median, and by about 0.3 e at most, in perchlorates, where our DFT code's match a calculation with all the electrons."}, "notes": ["Sites are numbered by element in the order of the structure's list, and are given only where an element's atoms differ by 0.05 e or more.", "A Bader charge is not an oxidation state: in a salt it's usually smaller, and in an alloy it also counts how the atoms share the space.", "Our own script averages the atoms' charges, and gives any maximum of the density on a bond between two like atoms of a non-metal or metalloid to those atoms.", "Electrons between the atoms, as in an electride, count as an atom's unless the density has a maximum there."], "structure": {"cell": {"a": 16.152, "b": 4.598, "c": 5.099, "beta": 97.88}, "sites": [["La", "2a", 0, 0, 0], ["La", "4i", 0.1622, 0, 0.5634], ["Ru", "4i", 0.2071, 0, 0.0851], ["Ga", "2d", 0, 0.5, 0.5], ["Ga", "4i", 0.3578, 0, 0.949]], "relaxed_in": "r²SCAN", "starting_structure": "a calculated one from the Open Quantum Materials Database"}, "values": {"mean_charges_e": {"La": 1.25, "Ru": -1.02, "Ga": -0.58}, "charges_of_unlike_sites_e": {"La1": 1.35, "La2": 1.21, "Ga1": -1.15, "Ga2": -0.29}, "mean_basin_volumes_Å3": {"La": 23.5, "Ru": 21.4, "Ga": 24.7}}, "ground_state": {"method": "r²SCAN", "program": "our DFT code", "energy_above_hull_meV_per_atom": 67, "magnetic_order": "none"}, "run_times": {"this_property": ["Our DFT code, r²SCAN single point with Bader charges (8 atoms, 540 k-points): 16 s on 16 vCPUs (AMD EPYC)."]}}